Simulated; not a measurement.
{"formula": "KCaP", "space_group": "P4/nmm", "property": "refractive index and optical absorption", "method": {"name": "r²SCAN+rVV10 by independent particles, moved to HSE06's gap, without excitons, local fields, phonons or spin–orbit coupling", "program": "dft", "known_error": "In our tests on 54 crystals with direct gaps over 1.2 eV, it missed the refractive index measured below the gap by 3% on average, while Abbe numbers were about a quarter too high, and absorption near the edge was often only half the measured."}, "notes": ["The onsets share the error of HSE06's gap. In our tests on 150 semiconductors to which it gave 1 to 4 eV, HSE06 missed the measured gap by 0.3 eV on average, and was up to about 1 eV too narrow in ionic ones.", "The remaining notes are on the crystal's structure and ground state.", "The gap in r²SCAN+rVV10 is typically 20 to 30% too narrow, by our tests."], "structure": {"origin_choice": 2, "cell": {"a": 4.986, "c": 7.439}, "sites": [["K", "2c", 0.25, 0.25, 0.378], ["Ca", "2a", 0.75, 0.25, 0], ["P", "2c", 0.25, 0.25, 0.8101]], "relaxed_in": "r²SCAN+rVV10", "starting_structure": "a calculated one, made by putting other elements into a structure from the Materials Project or the Crystallography Open Database and relaxing it with the learned potential PET-OMat"}, "values": {"refractive_index_at_long_wavelengths": 2.29, "electronic_permittivity": 5.25, "refractive_index_at_589_nm": 2.55, "refractive_index_at_589_nm_by_polarisation": {"across c": 2.56, "along c": 2.52}, "birefringence_at_long_wavelengths": 0.041, "birefringence_at_589_nm": 0.036, "abbe_number": null, "onset_of_direct_absorption_at_1_per_μm_eV": 2.75, "onset_above_band_gap_eV": 0.28, "onset_of_direct_absorption_at_10_per_μm_eV": 3.03, "direct_absorption_at_589_nm_per_μm": 0, "efficiency_of_an_ideal_solar_cell_0.5_μm_thick_by_direct_absorption_percent": 7.1}, "ground_state": {"method": "r²SCAN+rVV10", "program": "dft", "energy_above_hull_meV_per_atom": 0, "magnetic_order": "none"}, "notes_on_the_results": {"notes": ["Every transition is moved up by 0.32 eV, which makes the least direct gap 2.68 eV, as in HSE06. The band gap in HSE06 is 2.47 eV, and without phonons nothing is absorbed between the two.", "The transition across r²SCAN+rVV10's least direct gap, at Γ, is forbidden or nearly so: its Kane energy 2|p|²/m is under 0.01 eV. The first transition at that point whose mean Kane energy is 1 eV or more lies 0.10 eV higher.", "The polarisations' onsets lie close together: their spread, from where one reaches 1 per μm to where all do, is 0.05 eV.", "Up to 10 eV, the mean ε₂, smoothed by 0.1 eV, has peaks of 10 at 4.0 eV, 8.9 at 4.9 eV, 2.4 at 7.8 eV and 1.8 at 9.2 eV.", "The mean index rises by 0.2837 from 656 to 486 nm, for an Abbe number of 5.5, which doesn't count, since the crystal absorbs at or near those wavelengths.", "Sunlight (AM1.5G) offers 6.5 mA/cm² above the band gap of 2.47 eV, of which a film 500 nm thick on a mirror, with no reflection at its front, absorbs 3.6 by direct transitions. With only the radiative loss of a perfect absorber with that gap, a film's efficiency would be 7.1%."]}, "run_times": {"this_property": ["HSE06 single point with band energies (6 atoms, 75 k-points, bands at 5 k-points): 13 s on 16 vCPUs (Intel Xeon).", "r²SCAN+rVV10 single point with independent-particle optics (6 atoms, 96 k-points, 48-point k-mesh for the optics, 67 bands, k·p interpolation between the k-points): 24 s on 4 vCPUs (Intel Xeon).", "r²SCAN+rVV10 single point with independent-particle optics (6 atoms, 96 k-points, 1 k-point for the optics, 23 empty bands): 15 s on 4 vCPUs (Intel Xeon).", "Together these used 6.1 vCPU-minutes."]}}